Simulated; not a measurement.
{"formula": "IrPd2Pt9", "space_group": "P4/mmm", "property": "magnetic ground state among collinear orders", "method": {"name": "r²SCAN", "program": "dft", "known_error": "On metals with no moment on V to Ni or in an f shell in our tests, it told rightly whether a magnet has a net moment or is an antiferromagnet in 4 of 7, gave moments to 7 of 18 that have no magnetic order, and made weak magnets' moments several times too large. Its competing phases and elements may have used any of our builds. Put on one zero, their energies agreed within 0.13 meV per atom in nine of ten, but about one magnetic run in fifty ended in another state."}, "notes": ["The values leave out spin–orbit coupling."], "structure": {"cell": {"a": 3.927, "c": 11.758}, "sites": [["Ir", "1a", 0, 0, 0], ["Pd", "2g", 0, 0, 0.3302], ["Pt", "1c", 0.5, 0.5, 0], ["Pt", "2e", 0, 0.5, 0.5], ["Pt", "2h", 0.5, 0.5, 0.3341], ["Pt", "4i", 0, 0.5, 0.1641]], "relaxed_in": "r²SCAN", "starting_structure": "a calculated one from the Alexandria database"}, "values": {"magnetic_order": "none", "kind_of_order_is_decided_in_this_method": true, "net_moment_μB_per_formula_unit": 0.0}, "ground_state": {"method": "r²SCAN", "program": "dft", "energy_above_hull_meV_per_atom": 28}, "notes_on_the_results": {"notes": ["No lower state came from starting with parallel or opposed spins. The first, coarse run had moments, which died in the relaxation."]}}